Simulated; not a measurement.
{"formula": "C32H26CoF6N2O6", "space_group": "P-1", "property": "relaxed structure and formation energy", "method": {"name": "r²SCAN+rVV10", "program": "dft", "known_error": "On molecular and organic crystals with hydrogen in our tests, none with a Hubbard U, it put 14 formation energies 0.1 eV per atom below their measured enthalpies, and made volumes 5% too small, on average. Its competing phases and elements may have used any of our builds. Put on one zero, their energies agreed within 0.13 meV per atom in nine of ten, but about one magnetic run in fifty ended in another state."}, "notes": ["The hull is built from a list of measured and predicted phases of these elements, in the same method. Most of those were relaxed by a learned potential and then loosely by DFT, which in a few left the potential's cell as it was.", "In our tests the cohesive energies of 22 transition metals missed by 0.4 eV per atom on average, and a compound carries its elements' errors in proportion.", "The formation energy leaves out zero-point energy, which matters with so much hydrogen.", "The cohesive energy is relative to free atoms, and not to free molecules.", "An organic compound can lie far above the hull and still keep, since its bonds change only over high barriers.", "The groups are judged by their atoms' distances, and leave out bonds to metals.", "A label such as H1 counts that element's sites, in the structure's order.", "Our list of phases has no other structure of this formula, so none was compared.", "Without a U, the gap in r²SCAN+rVV10 of a compound with moments on an open d shell can be several times too narrow.", "r²SCAN+rVV10 can choose the wrong magnetic order, or give one to a crystal that really has none."], "caution": "Some of these results are doubtful; see the notes after them.", "values": {"formation_energy_eV_per_atom": -0.356, "energy_above_hull_meV_per_atom": 281, "cohesive_energy_eV_per_atom": 5.07, "band_gap_eV": 1.49, "gap_is_direct": true, "least_direct_gap_eV": 1.49, "density_g_per_cm3": 1.65, "volume_Å3_per_atom": 9.75, "magnetic_order": "ferromagnetic", "kind_of_order_is_decided_in_this_method": false, "net_moment_μB_per_formula_unit": 3.0, "covalent_groups_of_non_metals_per_formula_unit": {"C5H5N": 2, "C11H8F3O3": 2}, "dimensions_of_bonding": 0, "is_polar": false, "nearest_neighbours_Å": {"H–C": 1.08, "C–O": 1.26, "C–F": 1.34, "N–C": 1.34, "C–C": 1.38, "Co–O": 2.0}, "neighbours": {"N": "2 C at 1.34 Å (118° apart) and 1 Co at 2.14 Å", "H1, H2, H3, H4, H5, H6, H7, H8, H9, H10, H11, H12 and H13": "1 C at 1.08 to 1.09 Å", "Co": "4 O (2 at 2.00 and 2 at 2.04 Å) and 2 N at 2.14 Å [CoO₄N₂ octahedron]", "C1, C5 and C10": "1 O at 1.26 to 1.35 Å and 2 C at 1.39 to 1.53 Å", "C2, C8, C9, C11, C13, C14, C15 and C16": "1 H at 1.08 Å and 2 C at 1.38 to 1.42 Å (C–C–C 119 to 125°)", "C3": "3 F (2 at 1.34 and 1 at 1.36 Å) and 1 C at 1.53 Å", "C4": "3 H at 1.09 Å and 1 O at 1.42 Å", "C6 and C12": "1 H at 1.08 Å, 1 N at 1.34 Å and 1 C at 1.39 Å (N–C–C 123°)", "C7": "3 C (2 at 1.40 and 1 at 1.48 Å)", "O1 and O2": "1 C at 1.26 to 1.27 Å and 1 Co at 2.00 to 2.04 Å (C–O–Co 122 to 128°)", "O3": "2 C at 1.35 and 1.42 Å (118° apart)", "F1, F2 and F3": "1 C at 1.34 to 1.36 Å"}, "lowest_mixture_of_other_formulas": [{"formula": "C", "share_of_atoms": 0.425}, {"formula": "NH4HF2", "space_group": "Pmna", "share_of_atoms": 0.219, "formation_energy_eV_per_atom": -1.183, "structure_is_from": "the Materials Project"}, {"formula": "CoF2·4H2O", "space_group": "Pca2_1", "share_of_atoms": 0.205, "formation_energy_eV_per_atom": -1.322, "structure_is_by_analogy": true}, {"formula": "H2O", "space_group": "R-3", "share_of_atoms": 0.082, "formation_energy_eV_per_atom": -1.067, "structure_is_from": "the Materials Project"}, {"formula": "CH4", "space_group": "I-43m", "share_of_atoms": 0.069, "formation_energy_eV_per_atom": -0.258, "structure_is_from": "the Materials Project"}], "energy_above_that_mixture_meV_per_atom": 281}, "structure": {"cell": {"a": 7.3, "b": 9.723, "c": 11.567, "alpha": 67.52, "beta": 85.02, "gamma": 70}, "sites": [["N", "2i", 0.2438, 0.832, 0.9566], ["H", "2i", 0.0203, 0.1653, 0.3762], ["H", "2i", 0.0343, 0.1479, 0.5348], ["H", "2i", 0.0636, 0.7735, 0.87], ["H", "2i", 0.1386, 0.6202, 0.3715], ["H", "2i", 0.2061, 0.0038, 0.4826], ["H", "2i", 0.2664, 0.291, 0.032], ["H", "2i", 0.3084, 0.6138, 0.4974], ["H", "2i", 0.3356, 0.602, 0.7893], ["H", "2i", 0.3331, 0.005, 0.6542], ["H", "2i", 0.3201, 0.4294, 0.1639], ["H", "2i", 0.413, 1.012, 0.2104], ["H", "2i", 0.4453, 0.8762, 0.0391], ["H", "2i", 0.4389, 0.4044, 0.3666], ["Co", "1a", 0, 0, 0], ["C", "2i", 0.0396, 0.2758, 0.7939], ["C", "2i", 0.101, 0.7186, 0.2828], ["C", "2i", 0.1208, 0.4129, 0.7447], ["C", "2i", 0.1185, 0.1286, 0.4562], ["C", "2i", 0.1921, 0.8348, 0.2536], ["C", "2i", 0.2148, 0.7556, 0.8887], ["C", "2i", 0.3404, 0.8166, 0.3423], ["C", "2i", 0.367, 0.6613, 0.8434], ["C", "2i", 0.3843, 0.6986, 0.4628], ["C", "2i", 0.3713, 0.2057, 0.4994], ["C", "2i", 0.4109, 0.0886, 0.6201], ["C", "2i", 0.4278, 0.8129, 0.9836], ["C", "2i", 0.4115, 0.2808, 0.0569], ["C", "2i", 0.4457, 0.9212, 0.3034], ["C", "2i", 0.4424, 0.3567, 0.1297], ["C", "2i", 0.4744, 0.3123, 0.4592], ["O", "2i", 0.1091, 0.1772, 0.9018], ["O", "2i", 0.152, 0.957, 0.1535], ["O", "2i", 0.2386, 0.2253, 0.4156], ["F", "2i", 0.0368, 0.5173, 0.8012], ["F", "2i", 0.09, 0.4946, 0.6206], ["F", "2i", 0.3136, 0.3634, 0.77]], "relaxed_in": "r²SCAN+rVV10", "before_relaxation": {"source": "a measured one from the Crystallography Open Database", "space_group": "P-1", "cell": {"a": 7.32, "b": 10.237, "c": 11.997, "alpha": 66.64, "beta": 84.82, "gamma": 71.48}, "sites": [["N", "2i", 0.2352, 0.8465, 0.9461], ["H", "2i", 0.0459, 0.1601, 0.3929], ["H", "2i", 0.0641, 0.1409, 0.5282], ["H", "2i", 0.073, 0.7898, 0.8637], ["H", "2i", 0.1315, 0.6394, 0.3472], ["H", "2i", 0.2138, 0.0297, 0.4794], ["H", "2i", 0.3041, 0.2841, 0.0454], ["H", "2i", 0.3042, 0.635, 0.4799], ["H", "2i", 0.3112, 0.6382, 0.7956], ["H", "2i", 0.3469, 0.0295, 0.6491], ["H", "2i", 0.3701, 0.4036, 0.1585], ["H", "2i", 0.421, 0.9869, 0.2251], ["H", "2i", 0.4479, 0.8697, 0.0165], ["H", "2i", 0.4683, 0.3812, 0.3927], ["Co", "1a", 0, 0, 0], ["C", "2i", 0.0388, 0.2713, 0.801], ["C", "2i", 0.098, 0.7221, 0.2741], ["C", "2i", 0.1189, 0.4035, 0.7584], ["C", "2i", 0.1347, 0.1315, 0.4588], ["C", "2i", 0.1914, 0.8316, 0.2484], ["C", "2i", 0.2006, 0.7756, 0.8817], ["C", "2i", 0.3365, 0.8137, 0.3367], ["C", "2i", 0.3424, 0.6839, 0.8412], ["C", "2i", 0.3733, 0.7033, 0.4532], ["C", "2i", 0.3843, 0.2072, 0.5068], ["C", "2i", 0.4172, 0.097, 0.6223], ["C", "2i", 0.4197, 0.822, 0.9715], ["C", "2i", 0.4307, 0.2698, 0.0654], ["C", "2i", 0.4436, 0.9115, 0.3026], ["C", "2i", 0.4693, 0.3407, 0.1321], ["C", "2i", 0.4902, 0.3064, 0.4704], ["O", "2i", 0.1076, 0.1746, 0.9036], ["O", "2i", 0.1596, 0.9471, 0.1516], ["O", "2i", 0.2539, 0.2266, 0.4232], ["F", "2i", 0.0351, 0.496, 0.8128], ["F", "2i", 0.0934, 0.4857, 0.6389], ["F", "2i", 0.3062, 0.3627, 0.7826]]}}, "measured": ["Measured at 295 K: a = 7.320 Å, b = 10.237 Å, c = 11.997 Å, α = 66.64°, β = 84.82° and γ = 71.48° (Cheng and Shi, Acta Crystallographica E, 2007; COD 2216657). The relaxed volume is 8.9% smaller. In the measured cell, the relaxed fractional coordinates put every atom but H within 0.24 Å of its measured place, and every H within 0.40 Å. A measured place of H is often rough, above all where it was found with X-rays, which hardly see H and put it too near the atom that it is bonded to."], "notes_on_the_results": {"notes": ["DFT reaches this structure both by itself and after a learned potential has taken the relaxation's first steps. No distortion of lower symmetry was looked for, except any that an order of spins or orbitals brings, so the crystal may be unstable against one.", "Its volume ends 9% smaller than in the measured structure from which it began. The calculation leaves out thermal and zero-point expansion.", "The strongest bonds, judged by their lengths, form separate CoC₃₂O₆N₂H₂₆F₆ groups, and the shortest contact between those is H–H at 2.34 Å. Between atoms other than H it is O–F at 2.86 Å.", "The formation energy is relative to N₂ molecules, H₂ molecules, ferromagnetic fcc Co (lower in r²SCAN+rVV10 than its usual form), graphite, O₂ molecules and F₂ molecules.", "The magnetic order is undecided, since the lowest states are too close to rank with confidence. The spins lie 7.3 Å or more apart and hardly couple, so they would be paramagnetic at all but the lowest temperatures.", "With one of its ions in another spin state, the crystal lies about as low, and the real one may be in that state.", "The band gap is direct, at the zone-boundary point k = (0, 0.5, 0). Both edges of the gap belong to the minority spin. The valence bands are as high at the zone-boundary point k = (0.5, 0.5, 0), to within 0.01 eV. Here k is in the reciprocal axes of the conventional cell."]}, "run_times": {"relaxation_and_ground_state": ["The learned potential PET-OMat, first guess at the structure, which DFT may not use (73 atoms): 31 s on 4 vCPUs (AMD EPYC).", "r²SCAN+rVV10 single point, 17 runs: from 6 s (73 atoms, 12 k-points, light settings) to 2.2 min (73 atoms, 72 k-points, spin-polarised) on 16 vCPUs, summing to 10 min.", "r²SCAN+rVV10 relaxation, 9 runs (spin-polarised): from 39 s (73 atoms, 12 k-points, 2 steps) to 4.5 min (146 atoms, 36 k-points, 2 steps) on 16 vCPUs, summing to 19 min.", "r²SCAN+rVV10 single point with band energies, 2 runs (73 atoms, 72 k-points, spin-polarised): 2.9 min (bands at 47 k-points) and 3.8 min (bands at 85 k-points) on 16 vCPUs (Intel Xeon).", "Together these used 9.6 vCPU-hours."]}}